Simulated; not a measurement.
{"formula": "MnAu5", "space_group": "P4/mmm", "property": "relaxed structure and formation energy", "method": {"name": "r²SCAN", "program": "dft", "known_error": "On magnetic metals in our tests, it missed measured formation enthalpies by 0.08 eV per atom and volumes by 2% on average. Its competing phases and elements may have used any of our builds. Put on one zero, their energies agreed within 0.13 meV per atom in nine of ten, but about one magnetic run in fifty ended in another state."}, "notes": ["DFT took every step of the relaxation. No distortion of lower symmetry was looked for, except any that an order of spins or orbitals brings, so the crystal may be unstable against one.", "The values with spin–orbit coupling rest on a further run, with no atom moved and the spins started along c. All the others leave it out.", "The hull is built from a list of measured and predicted phases of these elements, in the same method. Most of those were relaxed by a learned potential and then loosely by DFT, which in a few left the potential's cell as it was.", "In our tests the cohesive energies of 22 transition metals missed by 0.4 eV per atom on average, and a compound carries its elements' errors in proportion.", "The states at the Fermi level are averaged over about 0.1 eV.", "A label such as Au1 counts that element's sites, in the structure's order.", "The formation energy is relative to antiferromagnetic δ-Mn (lower in r²SCAN than its usual form) and fcc Au.", "r²SCAN can give a metal moments that are too large, or that the real one lacks, and can choose the wrong order."], "caution": "Some of these results are doubtful; see the notes after them.", "structure": {"cell": {"a": 2.993, "c": 11.528}, "sites": [["Mn", "1a", 0, 0, 0], ["Au", "1d", 0.5, 0.5, 0.5], ["Au", "2g", 0, 0, 0.3294], ["Au", "2h", 0.5, 0.5, 0.1536]], "relaxed_in": "r²SCAN", "before_relaxation": {"source": "a calculated one from the Alexandria database", "space_group": "P4/mmm", "cell": {"a": 2.991, "c": 11.794}, "sites": [["Mn", "1a", 0, 0, 0], ["Au", "1d", 0.5, 0.5, 0.5], ["Au", "2g", 0, 0, 0.3273], ["Au", "2h", 0.5, 0.5, 0.1508]]}}, "values": {"formation_energy_eV_per_atom": -0.121, "energy_above_hull_meV_per_atom": 45, "cohesive_energy_eV_per_atom": 3.51, "band_gap_eV": 0.0, "states_at_fermi_level_per_eV_per_atom": 0.31, "unenhanced_sommerfeld_coefficient_mJ_per_K2_per_mol_of_atoms": 0.73, "density_g_per_cm3": 16.71, "volume_Å3_per_atom": 17.22, "magnetic_order": "ferromagnetic", "kind_of_order_is_decided_in_this_method": false, "net_moment_μB_per_formula_unit": 4.29, "formation_energy_with_spin_orbit_eV_per_atom": -0.123, "band_gap_with_spin_orbit_eV": 0.0, "states_at_fermi_level_with_spin_orbit_per_eV_per_atom": 0.32, "dimensions_of_bonding": 3, "is_polar": false, "nearest_neighbours_Å": {"Mn–Au": 2.76, "Au–Au": 2.89}, "neighbours": {"Mn": "8 Au at 2.76 Å and 4 Mn at 2.99 Å [cuboctahedron]", "Au1": "12 Au (8 at 2.89 and 4 at 2.99 Å) [cuboctahedron]", "Au2": "12 Au (4 at 2.89, 4 at 2.93 and 4 at 2.99 Å) [cuboctahedron]", "Au3": "4 Mn at 2.76 Å and 8 Au (4 at 2.93 and 4 at 2.99 Å) [cuboctahedron]"}, "lowest_mixture_of_other_formulas": [{"formula": "MnAu4", "space_group": "I4/m", "share_of_atoms": 0.833, "formation_energy_eV_per_atom": -0.199, "structure_is_from": "the Materials Project"}, {"formula": "Au", "share_of_atoms": 0.167}], "energy_above_that_mixture_meV_per_atom": 45, "lower_form_from_a_second_start": {"space_group": "P4/mmm", "cell": {"a": 3.489, "c": 8.566}, "sites": [["Mn", "1a", 0, 0, 0], ["Au", "1d", 0.5, 0.5, 0.5], ["Au", "2g", 0, 0, 0.3291], ["Au", "2h", 0.5, 0.5, 0.1611]]}}, "notes_on_the_results": {"notes": ["A second start reached a lower form with another magnetic state, so the kind of order isn't decided.", "Started from a learned potential's guess instead, DFT relaxes the crystal into another form, with space group P4/mmm and 17.38 Å³ per atom, which is 21 meV per atom lower. That form is antiferromagnetic, with moments of up to 4.27 μB within atomic spheres.", "Neighbours in that form: Mn has 10 Au (2 at 2.82 and 8 at 2.83 Å). Au1 has 10 Au (8 at 2.87 and 2 at 2.90 Å). Au2 has 1 Mn at 2.82 Å and 9 Au (4 at 2.86, 4 at 2.87 and 1 at 2.93 Å). Au3 has 6 Au (1 at 2.76, 4 at 2.86 and 1 at 2.90 Å) and 4 Mn at 2.83 Å. The shortest Mn–Mn distance is 3.49 Å.", "The other values and the later notes are of the crystal, and not of that form.", "Another structure of this formula, one from Alexandria in space group Pmmn, lies 31 meV per atom below the crystal. That structure has a formation energy of −0.152 eV per atom and 17.2 Å³ per atom, and is listed with 12 atoms in its primitive cell. On its own mesh of k-points, that structure's gap is zero in r²SCAN.", "The magnetic order is undecided, since the lowest states are too close to rank with confidence.", "The magnetic order is in doubt, since the runs that ranked the orders may have filled the orbitals differently."]}, "run_times": {"relaxation_and_ground_state": ["The learned potential PET-OMat, first guess at the structure, which DFT may not use (6 atoms): 11 s on 4 vCPUs (Intel Xeon).", "r²SCAN single point, 18 runs (spin-polarised): from 12 s (6 atoms, 288 k-points, light settings) to 51 s (12 atoms, 144 k-points, light settings) on 4 vCPUs (Intel Xeon), summing to 7.5 min.", "r²SCAN single point, 4 runs (spin-polarised): from 15 s (12 atoms, 392 k-points) to 36 s (24 atoms, 72 k-points, light settings) on 16 vCPUs (Intel Xeon), summing to 95 s.", "r²SCAN relaxation, 2 runs (6 atoms, spin-polarised): 10 s (384 k-points, 8 steps) and 19 s (507 k-points, 13 steps) on 16 vCPUs.", "r²SCAN relaxation (6 atoms, 243 k-points, spin-polarised, 5 steps): 22 s on 4 vCPUs (Intel Xeon).", "r²SCAN single point, 2 runs (12 atoms, spin-polarised): 1.9 min (392 k-points) and 2.2 min (576 k-points) on 16 vCPUs.", "r²SCAN single point with band energies (6 atoms, 864 k-points, bands at 207 k-points, spin-polarised): 14 s on 16 vCPUs (Intel Xeon).", "r²SCAN single point with density of states (6 atoms, 200 k-points, 1,600-point k-mesh for the density of states, spin-polarised): 28 s on 4 vCPUs (Intel Xeon).", "r²SCAN+SOC single point with density of states (6 atoms, 200 k-points, 1,600-point k-mesh for the density of states): 25 s on 16 vCPUs (Intel Xeon).", "Together these used 2.4 vCPU-hours."]}}